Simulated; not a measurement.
{"formula": "InGa2AlSe6", "space_group": "C2/c", "property": "Bader charges", "method": {"name": "r²SCAN+rVV10, with Bader's analysis of the density", "program": "our DFT code", "known_error": "In our tests on over 100 crystals, our DFT code's and VASP's mean charges of an element differed by 0.01 e in the median, and by about 0.3 e at most, in perchlorates, where our DFT code's match a calculation with all the electrons."}, "notes": ["Sites are numbered by element in the order of the structure's list, and are given only where an element's atoms differ by 0.05 e or more.", "A Bader charge is not an oxidation state: in a salt it's usually smaller, and in an alloy it also counts how the atoms share the space.", "Our own script averages the atoms' charges, and gives any maximum of the density on a bond between two like atoms of a non-metal or metalloid to those atoms."], "caution": "The crystal's structure or ground state is in some doubt; see the notes after the results.", "structure": {"cell": {"a": 12.575, "b": 11.524, "c": 6.67, "beta": 102.33}, "sites": [["In", "4e", 0, 0.2362, 0.25], ["Ga", "8f", 0.19, 0.0931, 0.7989], ["Al", "4e", 0, 0.6001, 0.25], ["Se", "8f", 0.1093, 0.4219, 0.1161], ["Se", "8f", 0.132, 0.2696, 0.6188], ["Se", "8f", 0.1292, 0.0788, 0.1113]], "relaxed_in": "r²SCAN+rVV10", "starting_structure": "a calculated one from the Alexandria database"}, "values": {"mean_charges_e": {"In": 1.28, "Ga": 1.11, "Al": 2.2, "Se": -0.95}, "charges_of_unlike_sites_e": {"Se1": -1.1, "Se2": -0.94, "Se3": -0.81}, "mean_basin_volumes_Å3": {"In": 16.6, "Ga": 14.5, "Al": 6.0, "Se": 30.7}}, "ground_state": {"method": "r²SCAN+rVV10", "program": "our DFT code", "energy_above_hull_meV_per_atom": 68, "magnetic_order": "none"}, "notes_on_the_results": {"notes": ["The remaining notes are on the crystal's structure and ground state.", "The crystal's relaxation moved far from the starting structure.", "At its size, the gap in r²SCAN+rVV10 is typically 20 to 40% too narrow, by our tests, and can be under half the real one."]}, "run_times": {"this_property": ["Our DFT code, r²SCAN+rVV10 single point with Bader charges (20 atoms, 90 k-points): 20 s on 16 vCPUs (AMD EPYC)."]}}